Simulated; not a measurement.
{"property": "how strain changes a point defect's energies", "host": "bcc Mo", "formula": "Mo", "defect": "Si on a site of Mo", "symbol": "Si_Mo", "method": "Plane-wave PAW DFT, in a supercell of 128 sites with 6×6×6 k-points, Methfessel–Paxton smearing of 0.2 eV and the defect's own symmetry, at 0 K and without vibrations, dispersion or spin–orbit coupling. It started on that site and was rattled and relaxed, and no other site was searched. PBEsol relaxed the atoms to 0.005 eV/Å without strain, and to 0.01 at each strain of the series. r²SCAN and RPBE each moved the atoms again, without strain. Each method has its own lattice and elastic constants, and its cutoff's middle is 390 eV in PBEsol, 450 eV in r²SCAN and 390 eV in RPBE. Each relaxed cell was searched for lower electronic states of that symmetry. A strained one starts from the unstrained structure and magnetic order, so another form may come lower under strain. Dipoles come from the stress less the perfect supercell's, averaged over the defect's own symmetry.", "known_error": "On about 4×4×4 k-points the main method (PBEsol, or RPBE in Fe, Co and Ni) missed 63 measured volumes of solutes and vacancies in elemental metals by just over 25% of their mean size on average, with every clear sign right, which narrowly fails a mark that was set beforehand. It was worst in iron and for both vacancies that were checked, whose contractions came out about twice the measured ones. No compound was checked. The series' departures from straight lines depend on the k-mesh, and are unsure.", "definitions": "Strain and stress are positive in tension. The conventional cell's a lies along x and its b in the plane of x and y, and tensors are listed as xx, yy, zz, yz, xz and xy. The elastic dipole is minus the formation energy's slope in the strain, with the atoms' chemical potentials fixed. The relaxation volume is that energy's slope in the pressure, where 1 Å³ is 6.24 meV/GPa. It's the crystal's change of volume at a fixed number of sites. An atom's listed neighbours are only its nearest, and may leave out bonds that are over about a tenth longer. Under biaxial strain the crystal is a film on the named plane with a free face, and under uniaxial stress a bar along the named direction with free sides, both by linear elasticity.", "notes": [], "host_crystal": {"space_group": "Im-3m", "a_b_c_Å": {"PBEsol": [3.13, 3.13, 3.13], "r²SCAN": [3.151, 3.151, 3.151], "RPBE": [3.175, 3.175, 3.175]}, "volume_per_atom_Å3": {"PBEsol": 15.33, "r²SCAN": 15.64, "RPBE": 16.0}, "bulk_modulus_GPa": {"PBEsol": 280, "r²SCAN": 272, "RPBE": 249}, "elastic_constants_in_PBEsol_GPa": {"C11": 498, "C12": 171, "C44": 106}}, "structure_in_PBEsol": {"point_group_within_0.04_Å": "m-3m", "in_words": "One Si has 8 Mo at 2.72 Å, and lies on a site of Mo, which in the perfect crystal has 8 neighbours at a mean 2.71 Å.", "nearest_atoms_Å": ["Si 0.00 0.00 0.00", "Mo 1.57 1.57 -1.57", "Mo -1.57 -1.57 1.57", "Mo -1.57 -1.57 -1.57", "Mo -1.57 1.57 -1.57", "Mo 1.57 1.57 1.57", "Mo 1.57 -1.57 -1.57", "Mo 1.57 -1.57 1.57", "Mo -1.57 1.57 1.57"]}, "Bader_charges_and_volumes_in_PBEsol": "Si -0.37 e and 14.7 Å³", "elastic_dipole_eV": {"PBEsol": [-5.8, -5.8, -5.8, 0.0, 0.0, 0.0], "r²SCAN": [-6.1, -6.1, -6.1, 0.0, 0.0, 0.0], "RPBE": [-5.4, -5.4, -5.4, 0.0, 0.0, 0.0]}, "relaxation_volume_Å3": {"PBEsol": -3.3, "r²SCAN": -3.6, "RPBE": -3.5}, "slopes_of_the_formation_energy": {"meV_per_%_of_biaxial_strain": {"(1 1 0)": {"PBEsol": 64, "r²SCAN": 69, "RPBE": 60}}, "meV_per_%_of_strain_under_uniaxial_stress": {"[1 0 0]": {"PBEsol": 28, "r²SCAN": 31, "RPBE": 27}}}, "agreement_of_the_methods": "Each of the defect's volumes and slopes has 3 methods. Of the 3 that aren't close to zero, they agree on every sign, and their range is a median 12% of the largest size.", "series_in_PBEsol": {"hydrostatic_pressure": {"volume_change_%": [-1.5, 0.0, 1.5], "pressure_GPa": [4.34, 0.0, -4.06], "defect": {"change_in_formation_energy_meV": [-91, 0, 84], "mean_distance_from_Si_to_its_8_nearest_Mo_Å": [2.702, 2.717, 2.732]}}, "biaxial_strain_on_(1 1 0)": {"strain_%": [-2.0, -1.0, 0.0, 1.0, 2.0], "stress_GPa": [-10.17, -4.84, 0.0, 4.36, 8.28], "volume_change_per_unit_strain": 1.09, "defect": {"change_in_formation_energy_meV": [-152, -69, 0, 59, 105], "mean_distance_from_Si_to_its_8_nearest_Mo_Å": [2.694, 2.705, 2.717, 2.728, 2.739]}}, "uniaxial_stress_along_[1 0 0]": {"strain_%": [-1.0, 0.0, 1.0], "stress_GPa": [-4.2, 0.0, 4.0], "volume_change_per_unit_strain": 0.49, "defect": {"change_in_formation_energy_meV": [-34, 0, 22], "mean_distance_from_Si_to_its_8_nearest_Mo_Å": [2.712, 2.717, 2.722]}}}, "run_times": ["PBEsol relaxation, in the DFT code (128 atoms): 38 s on 32 vCPUs (AMD EPYC).", "PBEsol relaxation and search for lower states of the perfect supercell, in the DFT code (128 atoms): 113 s on 32 vCPUs (AMD EPYC).", "PBEsol relaxation and search for lower states, in the DFT code (128 atoms): 602 s on 32 vCPUs (AMD EPYC).", "PBEsol relaxations and searches for lower states under strain of the perfect supercell, in the DFT code, 3 runs (128 atoms): 189 to 1,262 s each on 32 vCPUs (AMD EPYC).", "PBEsol relaxations and searches for lower states under strain, in the DFT code, 3 runs (128 atoms): 981 to 2,583 s each on 32 vCPUs (AMD EPYC).", "r²SCAN relaxation and search for lower states of the perfect supercell, in the DFT code (128 atoms): 97 s on 32 vCPUs (AMD EPYC).", "r²SCAN relaxation and search for lower states, in the DFT code (128 atoms): 496 s on 32 vCPUs (AMD EPYC).", "RPBE relaxation and search for lower states of the perfect supercell, in the DFT code (128 atoms): 63 s on 32 vCPUs (AMD EPYC).", "RPBE relaxation and search for lower states, in the DFT code (128 atoms): 220 s on 32 vCPUs (AMD EPYC)."]}